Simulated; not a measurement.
{"formula": "Mg4PuN5", "space_group": "I4/m", "property": "relaxed structure and formation energy", "method": {"name": "r²SCAN", "program": "dft", "known_error": "On compounds of Pa to Cm in our tests, with or without rVV10, it missed over 50 measured formation enthalpies by 0.07 to 0.08 eV per atom and 147 volumes by 2.2% on average."}, "notes": ["A learned potential took the relaxation's first steps, and DFT finished it. No distortion of lower symmetry was looked for, except any that an order of spins or orbitals brings, so the crystal may be unstable against one.", "The values with spin–orbit coupling rest on a further run, with no atom moved and the spins started along c. All the others leave it out. With Pa to Cm we haven't tested the coupling's effect on the formation energy against measurement, and it can differ much between functionals and between programs.", "The hull is built from a list of measured and predicted phases of these elements, in the same method. Most of those were relaxed by a learned potential and then loosely by DFT, which in a few left the potential's cell as it was.", "In our tests the cohesive energies of Th to Cm missed by up to 1 eV per atom.", "The density takes Pu's mass number as 244.", "A label such as N1 counts that element's sites, in the structure's order.", "The formation energy is relative to hcp Mg, distorted δ-Pu (not its usual form, antiferromagnetic in r²SCAN, unlike the real metal) and N₂ molecules.", "Our list of phases has no other structure of this formula, so none was compared.", "A partly filled 5f shell has several states in r²SCAN, and a calculation can end in one that is up to 0.1 eV per atom above the lowest, with another gap and another ranking of the magnetic orders.", "The moments on plutonium are the spins alone, without the orbital moment, which opposes the spin and is usually as large or larger. The real moments on plutonium, and their order, may be quite different, or they may vanish.", "Plutonium has no stable isotope, so this crystal is radioactive.", "Its gap is called direct or indirect in the zone of the magnetic cell, which is 4 times as large as the crystal's primitive cell and folds its bands. r²SCAN puts the filled 5f levels of plutonium too high and the empty ones too low, so the real gap may be much wider than r²SCAN's.", "With spin–orbit coupling a gap in r²SCAN is usually too narrow, so it needn't be nearer the real one than the gap without.", "r²SCAN can choose the wrong magnetic order, or give one to a crystal that really has none."], "caution": "Some of these results are doubtful; see the notes after them.", "values": {"formation_energy_eV_per_atom": -1.026, "energy_above_hull_meV_per_atom": 0, "cohesive_energy_eV_per_atom": 4.43, "band_gap_eV": 1.21, "gap_is_direct": false, "least_direct_gap_eV": 1.24, "density_g_per_cm3": 6.31, "volume_Å3_per_atom": 10.82, "magnetic_order": "antiferromagnetic", "kind_of_order_is_decided_in_this_method": true, "net_moment_μB_per_formula_unit": 0.0, "formation_energy_with_spin_orbit_eV_per_atom": -1.08, "band_gap_with_spin_orbit_eV": 0.9, "dimensions_of_bonding": 3, "is_polar": false, "nearest_neighbours_Å": {"Pu–N": 2.04, "Mg–N": 2.15}, "neighbours": {"Mg": "6 N at 2.15 to 2.31 Å [MgN₆ octahedron, angles 82 to 94°]", "Pu": "6 N (4 at 2.04 and 2 at 2.26 Å) [PuN₆ octahedron, uneven bonds]", "N1": "4 Mg at 2.19 Å and 2 Pu at 2.26 Å", "N2": "1 Pu at 2.04 Å and 5 Mg at 2.15 to 2.31 Å"}, "shortest_distances_of_other_pairs_Å": {"Mg–Mg": 3.06, "Mg–Pu": 3.11}, "lowest_mixture_of_other_formulas": [{"formula": "Mg3PuN4", "space_group": "I4/mmm", "share_of_atoms": 0.8, "formation_energy_eV_per_atom": -1.084, "structure_is_by_analogy": true}, {"formula": "Mg3N2", "space_group": "Ia-3", "share_of_atoms": 0.167, "formation_energy_eV_per_atom": -0.922, "structure_is_from": "the Materials Project"}, {"formula": "N2", "space_group": "Pa-3", "share_of_atoms": 0.033, "formation_energy_eV_per_atom": -0.016, "structure_is_from": "the Materials Project"}], "energy_above_that_mixture_meV_per_atom": -5}, "structure": {"cell": {"a": 6.914, "c": 4.528}, "sites": [["Mg", "8h", 0.199, 0.4031, 0], ["Pu", "2a", 0, 0, 0], ["N", "2b", 0, 0, 0.5], ["N", "8h", 0.0877, 0.7178, 0]], "relaxed_in": "r²SCAN", "before_relaxation": {"source": "a guess, made by putting other elements into another crystal's structure, and relaxing or resizing it with learned potentials", "space_group": "I4/m", "cell": {"a": 6.962, "c": 4.534}, "sites": [["Mg", "8h", 0.1987, 0.4024, 0], ["Pu", "2a", 0, 0, 0], ["N", "2b", 0, 0, 0.5], ["N", "8h", 0.0876, 0.7188, 0]]}}, "notes_on_the_results": {"notes": ["Through its 6 N, Mg shares edges with 9 Mg and 3 Pu, and corners with 5 Mg (Mg–N–Mg 172 to 180°) and 1 Pu. Through its 6 N, Pu shares edges with 12 Mg, and corners with 4 Mg and 2 Pu (Pu–N–Pu 180°).", "The relaxed crystal is itself among the listed phases, one built by analogy with a form of Mg₄NpN₅.", "Its band edges weren't searched for again with spin–orbit coupling, so its gap with that may be too wide."]}, "run_times": {"relaxation_and_ground_state": ["The learned potential PET-OMat, first guess at the structure, which DFT may not use (10 atoms): 12 s on 4 vCPUs (AMD EPYC).", "r²SCAN single point, 10 runs: from 5 s (10 atoms, 48 k-points, light settings) to 71 s (10 atoms, 384 k-points, spin-polarised) on 4 vCPUs (Intel Xeon), summing to 4.3 min.", "r²SCAN single point, 11 runs (spin-polarised): from 11 s (20 atoms, 24 k-points, light settings) to 70 s (20 atoms, 192 k-points) on 16 vCPUs (Intel Xeon), summing to 5.2 min.", "r²SCAN relaxation (10 atoms, 96 k-points, spin-polarised, 7 steps): 1.9 min on 4 vCPUs (Intel Xeon).", "r²SCAN single point with band energies, 4 runs (40 atoms, spin-polarised): from 84 s (3×3×3 k-mesh, bands at 12 k-points) to 2.4 min (96 k-points, bands at 39 k-points) on 16 vCPUs (Intel Xeon), summing to 8.2 min.", "r²SCAN+SOC single point with band energies (40 atoms, 3×3×3 k-mesh, bands at 12 k-points): 3.7 min on 16 vCPUs (Intel Xeon).", "Together these used 5.0 vCPU-hours."]}}